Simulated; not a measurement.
{"formula": "FePd3Cu2", "space_group": "Cmmm", "property": "electric field gradients and quadrupole couplings", "method": {"name": "r²SCAN", "program": "our DFT code", "known_error": "In our tests on 74 crystals, none a known magnet or with a U, 83 quadrupole couplings lay typically 10% from the measured ones, but small ones can be far off, and in four salts with nearly degenerate d orbitals Fe's Mössbauer splittings were mostly 1.6 to 3 times too large."}, "notes": ["The gradients are for atoms at rest. Vzz is the tensor's principal value of largest size. A coupling is the size of eQVzz/h, for the isotope's tabulated quadrupole moment Q (Stone, IAEA, INDC(NDS)-0833, 2021). A site's number counts its element's sites in the structure's order.", "The gradients are those of the magnetic state, whose order, uneven filling of the orbitals or slight distortion can give a site a gradient or an asymmetry that the structure's symmetry forbids. Where it makes a site's atoms differ, the largest is given. An NQR line leaves out the hyperfine field of that order, which would split it.", "The remaining notes are on the crystal's structure and ground state.", "r²SCAN puts the magnetic metals Cr, Fe and Co too low in energy beside many of their compounds, so one that has been made can seem unstable, most of all where that element is among its competing phases.", "r²SCAN can give a metal moments that are too large, or that the real one lacks, and can choose the wrong order."], "caution": "Some of these results are doubtful; see the notes after them.", "structure": {"cell": {"a": 4.27, "b": 12.807, "c": 5.897}, "sites": [["Fe", "4i", 0, 0.1626, 0], ["Pd", "4k", 0, 0, 0.2529], ["Pd", "8n", 0, 0.3317, 0.2474], ["Cu", "2b", 0.5, 0, 0], ["Cu", "2c", 0.5, 0, 0.5], ["Cu", "4j", 0, 0.1671, 0.5]], "relaxed_in": "r²SCAN", "starting_structure": "a guess, made by putting other elements into another crystal's structure, and relaxing or resizing it with learned potentials"}, "values": {"sites": {"Fe": {"Vzz_1e21_V_per_m2": 1.87, "asymmetry": 0.03}, "Pd1": {"Vzz_1e21_V_per_m2": 3.07, "asymmetry": 0.32, "isotope": "105Pd", "quadrupole_coupling_size_MHz": 48.9, "highest_NQR_line_MHz": 14.4}, "Pd2": {"Vzz_1e21_V_per_m2": 2.03, "asymmetry": 0.78, "isotope": "105Pd", "quadrupole_coupling_size_MHz": 32.4, "highest_NQR_line_MHz": 8.89}, "Cu1": {"Vzz_1e21_V_per_m2": 0.52, "asymmetry": 0.8, "Vzz_axis": "along a", "isotope": "63Cu", "quadrupole_coupling_size_MHz": 2.75, "highest_NQR_line_MHz": 1.52}, "Cu2": {"Vzz_1e21_V_per_m2": -0.32, "asymmetry": 0.79, "Vzz_axis": "along a", "isotope": "63Cu", "quadrupole_coupling_size_MHz": 1.71, "highest_NQR_line_MHz": 0.943}, "Cu3": {"Vzz_1e21_V_per_m2": 0.94, "asymmetry": 0.26, "Vzz_axis": "along c", "isotope": "63Cu", "quadrupole_coupling_size_MHz": 5.03, "highest_NQR_line_MHz": 2.54}}}, "ground_state": {"method": "r²SCAN", "program": "our DFT code", "energy_above_hull_meV_per_atom": 6, "magnetic_order": "ferromagnetic"}, "notes_on_the_results": {"notes": ["At Cu2, a coarser mesh of k-points changes the gradient by 14%.", "By Löwdin's projections, Cu1's d orbitals hold 9.78 electrons, and dxy + dx²−y² − (dxz + dyz)/2 − dz² is +0.01, with z along the axis of Vzz; Cu2's d orbitals hold 9.80 electrons, and dxy + dx²−y² − (dxz + dyz)/2 − dz² is +0.01, with z along the axis of Vzz; Cu3's d orbitals hold 9.79 electrons, and dxy + dx²−y² − (dxz + dyz)/2 − dz² is +0.02, with z along the axis of Vzz. These counts move charge from anions to cations, so they compare only between sites with like neighbours, and to about 0.03 electron. A positive imbalance makes Vzz more positive, but uneven p orbitals, which aren't counted, often outweigh it.", "The gradient at Pd1 and Pd2 is what is left of large parts that cancel. In our repeats of gradients over 0.3 × 10²¹ V/m² that passed our other checks, our DFT code's and VASP's sizes differed by over a quarter at 3 of 36 sites of Pd and 12 of 55 of Pt.", "At Fe, Pd1 and Pd2, a coarser mesh of k-points may change the gradient by up to a quarter, or by 0.04 × 10²¹ V/m² where it is small.", "Where the asymmetry is near 1, Vzz's sign and axis say little."]}, "run_times": {"this_property": ["Our DFT code, r²SCAN single point with electric field gradients, 2 runs (12 atoms, spin-polarised): 46 s (540 k-points) and 95 s (1,152 k-points) on 16 vCPUs (AMD EPYC).", "Our DFT code, r²SCAN single point (12 atoms, 576 k-points, spin-polarised): 69 s on 16 vCPUs (AMD EPYC).", "Together these used 56 vCPU-minutes."]}}